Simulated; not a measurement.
{"material": "amorphous Si₀.₈Al₀.₂O₁.₆₃N₀.₁₈ on Si", "family": "amorphous insulators on silicon, germanium and other cubic channels", "design": {"channel": "Si", "host": "Si", "guest": "Al", "share": 0.2, "nitrogen": 0.1}, "what": "one cell of amorphous Si₀.₈Al₀.₂O₁.₆₃N₀.₁₈", "formula": "Al8N8O68Si34", "method": "Quenched from the melt with the learned potential PET-MAD, which also gave the vibrations, and relaxed with its cell in r²SCAN (our DFT code). The gap with vibrations is from one snapshot, so its difference from the gap at rest is noisy. A gap is at Γ. It passes over one filled level for every 20 anions, and up to as many empty ones that are spread over fewer than ten atoms. The optical permittivity is from r²SCAN in VASP.", "check_against_measurements": {"summary": "This method failed its check, against internal photoemission from one group on 12 channels and photoemission from seven groups on silicon. Between channels, a change in the insulator's conduction edge over the channel's valence edge was 0.68 eV off (root mean square), where 0.5 was allowed and predicting no change gives 0.70. A change of insulator was 0.69 eV off for electrons, against 0.64, and 0.87 for holes, against 0.92. Without silica, both were about twice as far off as predicting no change. Against internal photoemission, the conduction edges of insulators other than silica lay 0.5 eV too low on silicon, on average, and 0.5 eV too high on germanium. Barriers for holes were 0.7 eV too high on average, and Al₂O₃'s and HfO₂'s on silicon 0.9 to 2.3 eV too high. Nine of the alloy channels weren't compared, SiGe among them. The channel's gap, which the barrier for electrons subtracts, is unchecked, as are the density, the permittivity and the bonds.", "properties": {}}, "caveats": ["By our own rule, a cell is partly crystallised if its cations' strongest Bragg peak is over half a perfect crystal's. Glassy ones have 0.15 to 0.4 of it, and some lie between.", "The hybrid's gaps of these glasses can miss those of real films by about 2 eV either way. Silica's is 9.9 eV against a measured 8.9 (Afanas'ev and Stesmans, 2000)."], "quench_ps": 13.8, "partly_crystallised": false, "density_g_cm3": 2.153, "optical_permittivity_zz": 2.176, "gap_ev": {"r2scan": 4.563, "hse06": 5.486, "dielectric_dependent_pbe0": 8.192, "dielectric_dependent_pbe0_with_vibrations": 7.614}, "cations": {"Al": {"anions_around": 4.0, "median_bond_angstrom": 1.783}, "Si": {"anions_around": 4.0, "median_bond_angstrom": 1.628}}, "largest_force_left_ev_angstrom": 0.045, "structure_from_learned_potential": {"lattice_angstrom": [[12.298, 0.0, 0.0], [0.0, 12.298, 0.0], [0.0, 0.0, 12.298]], "sites_fractional": [["Al", 0.0175, 0.4589, 0.6314], ["O", 0.7663, 0.441, 0.7457], ["Si", 0.1363, 0.693, 0.6126], ["O", 0.701, 0.9057, 0.3278], ["O", 0.7623, 0.3626, 0.1175], ["O", 0.5772, 0.0106, 0.4623], ["O", 0.4411, 0.1924, 0.1193], ["Si", 0.8601, 0.3292, 0.0406], ["O", 0.6309, 0.218, 0.4948], ["Al", 0.2999, 0.1246, 0.4781], ["N", 0.2955, 0.5849, 0.0113], ["O", 0.1749, 0.7093, 0.4874], ["O", 0.7287, 0.0234, 0.7412], ["N", 0.567, 0.3593, 0.7423], ["Si", 0.7019, 0.971, 0.439], ["O", 0.722, 0.8043, 0.7214], ["O", 0.0326, 0.6031, 0.1463], ["O", 0.5033, 0.6548, 0.9837], ["O", 0.0571, 0.8911, 0.8389], ["O", 0.9373, 0.8011, 0.1867], ["O", 0.1151, 0.2192, 0.1509], ["O", 0.4561, 0.548, 0.1795], ["O", 0.0687, 0.7998, 0.6447], ["O", 0.7443, 0.9133, 0.5475], ["O", 0.5171, 0.1697, 0.6966], ["Al", 0.8684, 0.7024, 0.9172], ["Si", 0.4287, 0.2936, 0.0296], ["O", 0.2086, 0.1653, 0.5723], ["Al", 0.0356, 0.8856, 0.9753], ["Si", 0.3051, 0.5726, 0.7259], ["Si", 0.2402, 0.9853, 0.2872], ["O", 0.6454, 0.1965, 0.144], ["Si", 0.6501, 0.715, 0.7783], ["O", 0.6426, 0.1801, 0.8703], ["O", 0.0675, 0.5859, 0.6349], ["O", 0.3388, 0.3245, 0.6694], ["Si", 0.8376, 0.8579, 0.1154], ["Si", 0.5578, 0.4721, 0.1479], ["O", 0.1238, 0.7318, 0.2777], ["O", 0.8514, 0.271, 0.4915], ["O", 0.9102, 0.5805, 0.9752], ["Si", 0.774, 0.9176, 0.6755], ["Si", 0.9553, 0.335, 0.4354], ["O", 0.335, 0.7838, 0.9078], ["Si", 0.7543, 0.2087, 0.4337], ["O", 0.85, 0.9944, 0.118], ["N", 0.2963, 0.3449, 0.0048], ["O", 0.1117, 0.482, 0.9778], ["Si", 0.6299, 0.6, 0.9773], ["O", 0.4123, 0.6115, 0.7914], ["Al", 0.2522, 0.7438, 0.02], ["O", 0.8316, 0.0918, 0.9213], ["O", 0.6264, 0.4949, 0.9015], ["Al", 0.0114, 0.2954, 0.1876], ["Si", 0.6404, 0.4699, 0.7717], ["Si", 0.629, 0.8817, 0.215], ["Si", 0.2033, 0.7706, 0.3754], ["Si", 0.4349, 0.7132, 0.8703], ["Si", 0.3599, 0.4003, 0.5602], ["N", 0.3562, 0.747, 0.1304], ["O", 0.0249, 0.0351, 0.0151], ["Si", 0.2324, 0.3541, 0.742], ["Si", 0.0081, 0.5274, 0.0431], ["Si", 0.7526, 0.1273, 0.8195], ["O", 0.2054, 0.253, 0.8191], ["O", 0.5265, 0.8073, 0.2574], ["O", 0.9039, 0.2084, 0.0847], ["O", 0.4809, 0.3781, 0.523], ["O", 0.1894, 0.903, 0.38], ["O", 0.7753, 0.0809, 0.4233], ["O", 0.1387, 0.3619, 0.6409], ["N", 0.4294, 0.2314, 0.902], ["O", 0.6491, 0.5569, 0.0984], ["O", 0.3323, 0.5208, 0.6056], ["O", 0.7127, 0.6844, 0.9052], ["O", 0.2669, 0.3511, 0.4753], ["O", 0.8484, 0.3411, 0.9152], ["O", 0.1673, 0.0007, 0.182], ["Si", 0.6879, 0.302, 0.2078], ["O", 0.2647, 0.0971, 0.3505], ["O", 0.5389, 0.7733, 0.8162], ["Si", 0.397, 0.6253, 0.0913], ["Si", 0.9903, 0.831, 0.7447], ["O", 0.3576, 0.9359, 0.25], ["O", 0.7456, 0.2635, 0.3165], ["O", 0.5697, 0.9995, 0.1729], ["Si", 0.5393, 0.1263, 0.1821], ["O", 0.8923, 0.8287, 0.9897], ["O", 0.241, 0.1221, 0.9827], ["O", 0.9252, 0.7268, 0.7933], ["O", 0.6325, 0.5975, 0.7219], ["O", 0.4304, 0.1584, 0.504], ["O", 0.5252, 0.1577, 0.3111], ["O", 0.9533, 0.3389, 0.305], ["O", 0.9655, 0.4449, 0.5017], ["O", 0.5161, 0.3882, 0.0547], ["Si", 0.3954, 0.8092, 0.2461], ["Si", 0.5366, 0.1313, 0.4372], ["O", 0.604, 0.3979, 0.2443], ["N", 0.2478, 0.4727, 0.8095], ["Si", 0.8989, 0.08, 0.0331], ["N", 0.7106, 0.8219, 0.1268], ["Si", 0.8491, 0.3462, 0.7814], ["O", 0.2393, 0.682, 0.6967], ["Si", 0.0528, 0.7357, 0.1669], ["Si", 0.1676, 0.2824, 0.5339], ["Si", 0.2439, 0.47, 0.9564], ["Al", 0.5402, 0.2836, 0.6125], ["N", 0.1153, 0.788, 0.053], ["O", 0.0631, 0.2628, 0.4615], ["O", 0.3314, 0.7484, 0.3468], ["O", 0.8133, 0.2226, 0.7484], ["Al", 0.1473, 0.1, 0.0859], ["O", 0.9023, 0.9154, 0.6923], ["O", 0.9624, 0.3858, 0.7373], ["Si", 0.5346, 0.2348, 0.8094], ["Si", 0.2857, 0.2261, 0.9209], ["O", 0.9631, 0.4021, 0.0904]]}, "structure_after_r2scan": {"lattice_angstrom": [[12.616, -0.023, 0.122], [-0.023, 11.758, 0.102], [0.122, 0.102, 12.327]], "sites_fractional": [["Al", 0.0164, 0.4528, 0.6365], ["O", 0.7651, 0.4468, 0.7508], ["Si", 0.1387, 0.6956, 0.606], ["O", 0.6965, 0.8757, 0.332], ["O", 0.7627, 0.3802, 0.1321], ["O", 0.5754, 0.9898, 0.4639], ["O", 0.4526, 0.1862, 0.1212], ["Si", 0.8554, 0.3407, 0.0531], ["O", 0.6275, 0.2062, 0.501], ["Al", 0.3059, 0.1538, 0.4684], ["N", 0.2931, 0.5927, 0.0029], ["O", 0.1802, 0.7123, 0.4819], ["O", 0.7336, 0.0263, 0.7436], ["N", 0.5681, 0.3538, 0.7373], ["Si", 0.6982, 0.961, 0.4299], ["O", 0.7266, 0.8059, 0.7079], ["O", 0.0458, 0.6043, 0.1465], ["O", 0.498, 0.6614, 0.9718], ["O", 0.0534, 0.897, 0.8316], ["O", 0.9437, 0.7992, 0.185], ["O", 0.1094, 0.2238, 0.1438], ["O", 0.4448, 0.5539, 0.1708], ["O", 0.0658, 0.8015, 0.6381], ["O", 0.758, 0.9312, 0.5403], ["O", 0.5161, 0.1553, 0.7024], ["Al", 0.8665, 0.7038, 0.9144], ["Si", 0.4313, 0.2891, 0.0301], ["O", 0.2105, 0.1386, 0.5711], ["Al", 0.0335, 0.8896, 0.9683], ["Si", 0.3016, 0.5759, 0.7219], ["Si", 0.253, 0.0004, 0.2873], ["O", 0.6514, 0.204, 0.1634], ["Si", 0.6507, 0.7202, 0.7696], ["O", 0.6432, 0.1776, 0.874], ["O", 0.0774, 0.5787, 0.6245], ["O", 0.3338, 0.3144, 0.6748], ["Si", 0.8424, 0.8519, 0.1178], ["Si", 0.5478, 0.4794, 0.144], ["O", 0.1292, 0.7454, 0.2742], ["O", 0.8485, 0.2403, 0.4957], ["O", 0.9193, 0.5843, 0.9775], ["Si", 0.7809, 0.9257, 0.6685], ["Si", 0.9507, 0.3143, 0.4471], ["O", 0.3382, 0.7985, 0.8945], ["Si", 0.7447, 0.2071, 0.4319], ["O", 0.8515, 0.9934, 0.1281], ["N", 0.3021, 0.3422, 0.0049], ["O", 0.1145, 0.4753, 0.9806], ["Si", 0.6224, 0.6057, 0.9692], ["O", 0.409, 0.6187, 0.779], ["Al", 0.2542, 0.7597, 0.0086], ["O", 0.829, 0.0898, 0.9303], ["O", 0.6194, 0.4948, 0.8971], ["Al", 0.005, 0.2905, 0.1921], ["Si", 0.6389, 0.4681, 0.7683], ["Si", 0.6341, 0.8668, 0.2135], ["Si", 0.2102, 0.7775, 0.3699], ["Si", 0.435, 0.7235, 0.8572], ["Si", 0.3546, 0.3907, 0.5635], ["N", 0.3554, 0.763, 0.1171], ["O", 0.0214, 0.0398, 0.0173], ["Si", 0.2298, 0.3473, 0.747], ["Si", 0.0152, 0.5297, 0.0446], ["Si", 0.7548, 0.1283, 0.8275], ["O", 0.2083, 0.2427, 0.8282], ["O", 0.5247, 0.7962, 0.2434], ["O", 0.8971, 0.2124, 0.0948], ["O", 0.4724, 0.3697, 0.5245], ["O", 0.2065, 0.9147, 0.3836], ["O", 0.7498, 0.0812, 0.3842], ["O", 0.1343, 0.3462, 0.6503], ["N", 0.4318, 0.223, 0.9046], ["O", 0.638, 0.5663, 0.0919], ["O", 0.3229, 0.517, 0.6021], ["O", 0.7101, 0.689, 0.8971], ["O", 0.2658, 0.3233, 0.4832], ["O", 0.8397, 0.3531, 0.9285], ["O", 0.1737, 0.0023, 0.1885], ["Si", 0.6841, 0.3195, 0.2212], ["O", 0.2755, 0.1216, 0.3404], ["O", 0.5415, 0.7823, 0.8047], ["Si", 0.3914, 0.6344, 0.0804], ["Si", 0.9892, 0.8357, 0.7382], ["O", 0.3684, 0.949, 0.2485], ["O", 0.7364, 0.2996, 0.3362], ["O", 0.5854, 0.9952, 0.1763], ["Si", 0.5471, 0.1242, 0.1898], ["O", 0.8947, 0.8309, 0.9889], ["O", 0.2453, 0.1091, 0.9892], ["O", 0.9218, 0.7286, 0.7892], ["O", 0.6296, 0.5992, 0.7144], ["O", 0.4327, 0.1465, 0.5113], ["O", 0.5227, 0.1507, 0.3179], ["O", 0.9543, 0.3211, 0.3164], ["O", 0.9553, 0.4273, 0.5155], ["O", 0.5153, 0.3887, 0.0532], ["Si", 0.3976, 0.8148, 0.2355], ["Si", 0.5353, 0.1164, 0.4425], ["O", 0.5912, 0.4107, 0.2462], ["N", 0.2462, 0.4726, 0.8091], ["Si", 0.897, 0.0817, 0.0394], ["N", 0.7194, 0.8091, 0.1269], ["Si", 0.8495, 0.3564, 0.795], ["O", 0.2365, 0.6891, 0.6918], ["Si", 0.0618, 0.7429, 0.1639], ["Si", 0.1586, 0.2585, 0.5483], ["Si", 0.244, 0.4696, 0.9565], ["Al", 0.5357, 0.2721, 0.6127], ["N", 0.1189, 0.7978, 0.0463], ["O", 0.057, 0.2435, 0.4776], ["O", 0.3321, 0.747, 0.3341], ["O", 0.8205, 0.2275, 0.7613], ["Al", 0.1454, 0.098, 0.0874], ["O", 0.9055, 0.9247, 0.6851], ["O", 0.9626, 0.3993, 0.7556], ["Si", 0.5359, 0.2255, 0.8111], ["Si", 0.2915, 0.2172, 0.9251], ["O", 0.9612, 0.4072, 0.0999]]}, "run_times": ["r²SCAN and HSE06 on the channel's crystal in our DFT code (8 atoms): 26 s on 16 vCPUs (Intel Xeon).", "melt, quench and vibrations of the glass with PET-MAD, 6 runs (118 atoms): 1,769 to 3,896 s each on 4 vCPUs (AMD EPYC).", "r²SCAN relaxation of the glass in our DFT code, 6 runs (118 atoms): 90 to 330 s each on 16 vCPUs (AMD EPYC, Intel Xeon).", "levels of the glass in our DFT code, once with HSE06 and twice with dielectric-dependent PBE0, 6 runs (118 atoms): 316 to 517 s each on 16 vCPUs (AMD EPYC, Intel Xeon).", "melt and quench of the insulator on the channel with PET-MAD, 10 runs (230 atoms): 725 to 2,435 s each on 16 vCPUs (AMD EPYC, Intel Xeon).", "r²SCAN relaxation of the stack in our DFT code, 10 runs (230 atoms): 110 to 191 s each on 16 vCPUs (AMD EPYC, Intel Xeon)."]}